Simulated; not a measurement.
{"formula": "Ca4PdAu", "space_group": "C2/c", "property": "Bader charges", "method": {"name": "r²SCAN, with Bader's analysis of the density", "program": "our DFT code", "known_error": "In our tests on over 100 crystals, our DFT code's and VASP's mean charges of an element differed by 0.01 e in the median, and by about 0.3 e at most, in perchlorates, where our DFT code's match a calculation with all the electrons."}, "notes": ["Sites are numbered by element in the order of the structure's list, and are given only where an element's atoms differ by 0.05 e or more.", "A Bader charge is not an oxidation state: in a salt it's usually smaller, and in an alloy it also counts how the atoms share the space.", "Our own script averages the atoms' charges, and gives any maximum of the density on a bond between two like atoms of a non-metal or metalloid to those atoms.", "Electrons between the atoms, as in an electride, count as an atom's unless the density has a maximum there.", "The values leave out spin–orbit coupling."], "structure": {"cell": {"a": 9.405, "b": 13.646, "c": 6.676, "beta": 124.65}, "sites": [["Ca", "8f", 0.1254, 0.1785, 0.0954], ["Ca", "8f", 0.2001, 0.4417, 0.2645], ["Pd", "4e", 0, 0.0035, 0.25], ["Au", "4e", 0, 0.6349, 0.25]], "relaxed_in": "r²SCAN", "starting_structure": "a calculated one from the Alexandria database"}, "values": {"mean_charges_e": {"Ca": 1.21, "Pd": -2.16, "Au": -2.69}, "charges_of_unlike_sites_e": {"Ca1": 1.24, "Ca2": 1.19}, "mean_basin_volumes_Å3": {"Ca": 19.0, "Pd": 43.0, "Au": 57.3}}, "ground_state": {"method": "r²SCAN", "program": "our DFT code", "energy_above_hull_meV_per_atom": 18, "magnetic_order": "none"}, "run_times": {"this_property": ["Our DFT code, r²SCAN single point with Bader charges (12 atoms, 288 k-points): 19 s on 16 vCPUs (AMD EPYC)."]}}